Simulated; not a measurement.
{"formula": "Cd(PF6)Cl", "space_group": "P1", "property": "spin–orbit splittings at the band edges", "method": {"name": "r²SCAN with spin–orbit coupling", "program": "dft", "known_error": "In our tests on 11 semiconductors with no atom heavier than tellurium, r²SCAN's split-off energies were typically 5% under the measured ones (in Carrier and Wei, arXiv:cond-mat/0403409), while its gaps are usually too narrow, and its spin splittings have had only one test against measurement (Sakano et al., arXiv:1205.3005)."}, "notes": ["The bands, and so the gap, were made self-consistent with spin–orbit coupling, with no atom moved.", "Coordinates of k are in the reciprocal axes of the conventional cell.", "The remaining notes are on the crystal's structure and ground state.", "The gap of a halide in r²SCAN+rVV10 is typically 25 to 35% too narrow, by our tests."], "caution": "The crystal's structure or ground state is in some doubt; see the notes after the results.", "values": {"r²SCAN_gap_without_the_coupling_eV": 4.03, "r²SCAN_gap_with_the_coupling_eV": 4.02, "valence_top_at": "near k = (−0.5, 0.08, 0.21)", "conduction_bottom_at": "Γ", "valence_spin_splitting_meV": 2, "conduction_spin_splitting_meV": 0, "conduction_spin_splitting_coefficient_α_eV_Å": "under 0.05"}, "structure": {"cell": {"a": 4.54, "b": 5.089, "c": 5.588, "alpha": 94.49, "beta": 90.52, "gamma": 101.19}, "sites": [["Cd", "1a", 0, 0, 0], ["P", "1a", 0.9729, 0.4374, 0.6193], ["Cl", "1a", 0.4851, 0.9274, 0.1506], ["F", "1a", 0.1095, 0.3414, 0.3707], ["F", "1a", 0.1759, 0.7338, 0.6209], ["F", "1a", 0.2421, 0.3411, 0.7693], ["F", "1a", 0.7077, 0.5251, 0.4842], ["F", "1a", 0.777, 0.1363, 0.6422], ["F", "1a", 0.8438, 0.5276, 0.8831]], "relaxed_in": "r²SCAN+rVV10", "starting_structure": "a calculated one from the Alexandria database"}, "ground_state": {"method": "r²SCAN+rVV10", "program": "dft", "energy_above_hull_meV_per_atom": 24, "magnetic_order": "none"}, "notes_on_the_results": {"notes": ["Without the coupling, neither edge is a threefold level that lies clear of the other bands, so no split-off energy is given.", "Spins at the valence edge: the band's two branches lie 1.5 meV apart. The edge is a valley away from the k-points at which time reversal makes them meet, so it has no linear coefficient.", "Spins at the conduction edge: the band's two branches lie within 1 meV of each other. Near Γ they have no splitting that is linear in k, or one with a coefficient under 0.05 eV Å. The fit gives about 0.017, which is too small to be resolved here.", "The remaining notes are on the crystal's structure and ground state.", "The crystal's strongest bonds, judged by their lengths, formed layers before its relaxation, and now form a three-dimensional network."]}, "run_times": {"this_property": ["r²SCAN single point (9 atoms, 80 k-points): 13 s on 4 vCPUs (Intel Xeon).", "r²SCAN single point (9 atoms, 300 k-points): 23 s on 16 vCPUs (Intel Xeon).", "r²SCAN single point with band energies (9 atoms, 80 k-points, bands at 259 k-points): 20 s on 16 vCPUs (Intel Xeon).", "r²SCAN single point with band energies (9 atoms, 80 k-points, bands at 38 k-points): 24 s on 4 vCPUs (Intel Xeon).", "r²SCAN+SOC single point with band energies (9 atoms, 80 k-points, with a search for the band edges over many further k-points): 34 s on 16 vCPUs (Intel Xeon).", "Together these used 23 vCPU-minutes."]}}